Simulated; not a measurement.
{"formula": "GdNpSe4", "space_group": "Imm2", "property": "Mössbauer parameters", "of": {"nucleus": "155Gd"}, "method": {"name": "r²SCAN+rVV10", "program": "dft", "known_error": "These runs use the DFT code's usual PAW data, as the ground state did."}, "notes": ["The parameters are for atoms at rest. Velocities are for the γ ray of 86.5 keV. The coupling is eQVzz, for the ground level's tabulated quadrupole moment Q of +1270 mb (Stone, IAEA, INDC(NDS)-0833, 2021).", "The isomer shift is against a source in SmPd₃, from the density at the nucleus by a straight line that is fitted to the measured shifts of 17 sites. Thirteen of those sites are in closely related silicides, and none is in an oxide. In our tests on three metals, Vzz was 0.4 to 1.6 times the measured one.", "Spin–orbit coupling is left out, which can move the gradients at and beside Gd and Np. In our tests it moved some heavy elements' by next to nothing, and Bi's in Bi₂Se₃ by over half.", "The gradients are those of the magnetic state, whose order, uneven filling of the orbitals or slight distortion can give a site a gradient or an asymmetry that the structure's symmetry forbids.", "The remaining notes are on the crystal's structure and ground state.", "A partly filled 5f shell has several states in r²SCAN, and a calculation can end in one that is up to 0.1 eV per atom above the lowest, with another gap and another ranking of the magnetic orders.", "The ground state's moments on neptunium are the spins alone, without the orbital moments that spin–orbit coupling brings. The real moments on neptunium, and their order, may be quite different, or they may vanish.", "r²SCAN puts the filled 5f levels of neptunium too high and the empty ones too low, which can close a gap.", "r²SCAN+rVV10 can give a metal moments that are too large, or that the real one lacks, and can choose the wrong order."], "caution": "The crystal's structure or ground state is in some doubt; see the notes after the results.", "structure": {"cell": {"a": 4.055, "b": 5.525, "c": 13.352}, "sites": [["Gd", "2a", 0, 0, 0], ["Np", "2a", 0, 0, 0.2846], ["Se", "2b", 0, 0.5, 0.3503], ["Se", "2b", 0, 0.5, 0.9349], ["Se", "4d", 0, 0.2525, 0.645]], "relaxed_in": "r²SCAN+rVV10", "starting_structure": "a calculated one, made by putting other elements into a structure from the Materials Project or the Crystallography Open Database and relaxing it with the learned potential PET-OMat"}, "values": {"sites": {"Gd": {"isomer_shift_mm_per_s": 0.57, "quadrupole_coupling_mm_per_s": -1.02, "Vzz_1e21_V_per_m2": -2.32, "asymmetry": 0.26, "Vzz_axis": "at 83° to its shortest bond (to Se)"}}}, "ground_state": {"method": "r²SCAN+rVV10", "program": "dft", "energy_above_hull_meV_per_atom": 33, "magnetic_order": "antiferromagnetic", "kind_of_order_is_decided_in_this_method": false}, "notes_on_the_results": {"notes": ["No hyperfine field is given, since in our tests at Eu and Gd its contact part was 3 to 8 times the whole measured field.", "The remaining notes are on the crystal's structure and ground state.", "In its magnetic order, a distortion strains the crystal by up to 0.4% and shifts atoms by up to 0.02 Å, which is averaged out in the structure that is given."]}, "run_times": {"this_property": ["r²SCAN+rVV10 single point with electric field gradients (12 atoms, 720 k-points, spin-polarised): 2.8 min on 16 vCPUs (Intel Xeon).", "r²SCAN+rVV10 single point with electric field gradients on a coarser k-mesh as a check (12 atoms, 288 k-points, spin-polarised): 5.0 min on 16 vCPUs (Intel Xeon).", "Together these used 2.1 vCPU-hours."]}}